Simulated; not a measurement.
{"property": "formation energy and charge levels of a defect in a 2D semiconductor or insulator", "host": "monolayer GaS (GaSe type)", "formula": "GaS", "defect": "Ge on a site of Ga beside a vacancy on a site of S", "symbol": "Ge_Ga–v_S", "series": ["Atoms on a site of Ga, beside a vacancy on a site of S, in monolayer GaS, with what is put in changing", "Monolayers with Ge on the site of a cation beside a vacancy on the site of an anion, with the host changing"], "method": "Plane-wave PAW DFT in our DFT code, on a free-standing monolayer that repeats only in its plane, with no symmetry and no vibrations. r²SCAN+rVV10 made 73 rough relaxations in a cell of 48 sites at one k-point, from different sites, remade bonds, random moves and net spins, and from the lowest neutral shapes among 120 relaxations in a learned potential. The search had no starts from the learned potential PET-MAD. In 3,051 other cases its starts gave a neutral form over 0.1 eV (4% of a typical gap) below the other first starts' in 1.0%, and such a form of another defect in 2.4%. That test covered only neutral states. r²SCAN+rVV10 relaxed the lowest few at each charge in the main cell of 144 sites at Γ, and HSE06, which has no dispersion here, relaxed the lowest few of those, and each charge's shape at the next. r²SCAN+rVV10 also tried HSE06's lowest. rev-vdW-DF2 relaxed only r²SCAN+rVV10's lowest, or failing that HSE06's. Each of these three functionals has its own lattice, which is held. Forces were brought under 0.025 eV/Å. The charges from −2 to +2 were tried. The screened hybrid is a single point on HSE06's structure. It is r²SCAN with a share of exact exchange that follows the sheet's calculated screening, from 15% at short range to 100% at long range. Spin–orbit coupling is only in the values that name it, which are single points with any moment along the normal. Each listed charge's lowest state in the main cell was tested by our DFT code's search for lower electronic states. A charged cell is corrected to a lone defect by our own form of the dielectric-slab correction (after Komsa and others, Phys. Rev. X 4, 031044), with r²SCAN+rVV10's static polarisabilities and the far atoms' potentials.", "lab_check_and_known_error": "This kind missed its lab check for levels, sites and ionisation energies, and passed it for the type of doping. The levels were measured by tunnelling in Mo and W dichalcogenides on substrates, while these sheets are free, and are themselves uncertain by 0.1 to 0.35 eV. With spin–orbit shifts added, HSE06's one-electron levels missed 21 measured depths by 0.30 eV on average (14% of the gap, against a mark of 10%), mostly by being shallower, and ordered 87% of clearly different pairs rightly. Its charge transition levels missed 12 by 0.29 eV (15%), the screened hybrid's by 0.27 (14%), and both ordered only 55% rightly. HSE06 had the measured type of doping in 24 of 26 cases, and the site, shape or spin in 10 of 14, some of them measured on thicker crystals, and two hosts' ionisation energies missed by 3% on average. Before doubtful measurements were set aside those were 25 of 29, 10 of 15 and, for three hosts, 6%. No formation energy was checked against a measurement. In r²SCAN+rVV10, and mostly in Mo and W dichalcogenides, a cell about twice as large moved formation energies and levels by 0.02 eV on average (under 1% of the mean energy or gap), though a shallow carrier's can move by 0.2. In that functional VASP repeated 49 formation energies to 0.02 eV on average (0.7% of their mean size), and 99 levels to under 0.01 eV (0.3% of the gap). In 59 cases from across this kind, a search with three times the starts found an HSE06 state that was over 0.1 eV lower (4% of a typical gap) at 10 of 195 charges, by up to 0.85 eV, though at none in a Mo or W dichalcogenide.", "definitions": "A defect counts as named while its guests stay near their sites and no other atom leaves its own by most of a bond. Other defects of the same atoms, such as swaps, weren't searched in full. Charge transition levels are thermodynamic, between the lowest shapes and spins found at each charge, and include the weakly screened energy of charging a sheet in vacuum. Of the band gaps, only the screened hybrid's and G₀W₀'s have that energy too, so a level just beyond another method's edge (a negative depth) can be inside a free sheet's gap. The screened hybrid's depths can be a few tenths of an eV too large, as its gap is mostly wider than G₀W₀'s and lacks spin–orbit coupling. A substrate or a dielectric would narrow the gap, and make donors and acceptors shallower. A carrier spreads over the cell if its mean weight on the outer half of the atoms is over 60% of that on all. A charge that is only such a carrier isn't counted, and a method that doesn't hold a charge has no value for its levels. A defect that is positive at mid-gap acts as a donor, and one that is negative as an acceptor, while a neutral one may still be a deep trap. There two charges are given where a level lies within 0.1 eV, and a neutral defect's spread carrier counts as given up. The screening length is 2π times the in-plane polarisability. One-electron levels are Kohn–Sham eigenvalues above that method's valence band, aligned by the far atoms with no charge correction. They're among the ten bands on either side of the last filled one, less those that spread over the cell. Without spin or spin–orbit coupling each holds two electrons. HSE06's solid reservoirs have r²SCAN+rVV10's cells, which are scaled to its own minimum unless they hold layers, chains or molecules. In a limit that is rich in one of the host's elements, the monolayer sets the other's, and no further compound is considered. A method in which the monolayer is unstable against its elements has no such limits. Heights count from the bent sheet, and nearest atoms are in Å from the defect's middle, with z along the normal. Moments are Hirshfeld's. A small v is a vacancy.", "notes": [], "host_values": {"lattice_constants_Å": {"HSE06": [3.598], "r²SCAN+rVV10": [3.577], "rev-vdW-DF2": [3.61]}, "bonds_in_HSE06_Å": {"Ga–S": [2.33], "Ga–Ga": [2.46]}, "band_gap_eV": {"HSE06": 3.24, "screened hybrid": 4.29, "r²SCAN+rVV10": 2.81, "rev-vdW-DF2": 2.43, "r²SCAN+rVV10 with spin–orbit coupling": 2.8, "G₀W₀ from r²SCAN, on HSE06's structure": 4.25}, "valence_band_from_the_vacuum_eV": {"HSE06": -6.78, "screened hybrid": -7.34, "r²SCAN+rVV10": -6.49, "rev-vdW-DF2": -6.45, "r²SCAN+rVV10 with spin–orbit coupling": -6.49}, "static_screening_length_in_r²SCAN+rVV10_Å": 32.8, "carriers_trapped_by_the_perfect_sheet": {"about": "In the same cells and methods, the sheet with no defect was searched for a pair of holes or of electrons that traps itself, from joined atoms and broken bonds, and in HSE06 for a single carrier, from a few distortions. A positive depth means that they are lower trapped than in the band, and a negative one that the state is metastable. No barrier to trapping was calculated, and none of this was checked against a measurement.", "states": [{"carriers": "two electrons", "structure_in_HSE06": "Of the host's atoms, these have drawn together: Ga–Ga from 4.36 to 2.71 Å. Of the host's atoms, these have drawn apart: Ga–S from 2.33 to 3.26 Å and Ga–S from 2.33 to 3.27 Å.", "transition": "(0/-2)", "below_the_conduction_band_eV": {"HSE06": -0.64, "screened hybrid": -0.13, "r²SCAN+rVV10": -0.77}}, {"carriers": "a hole", "structure_in_HSE06": "No bond is made or broken. The largest moment is 0.12 μB, on Ga.", "transition": "(+1/0)", "above_the_valence_band_eV": {"HSE06": -0.27, "screened hybrid": 0.25}}, {"carriers": "two holes", "structure_in_HSE06": "Of the host's atoms, these have drawn apart: Ga–Ga from 2.46 to 4.32 Å.", "transition": "(+2/0)", "above_the_valence_band_eV": {"HSE06": -0.43, "screened hybrid": 0.01, "r²SCAN+rVV10": -0.83}}]}, "formation_energy_eV_per_formula_unit": {"HSE06": -1.55, "r²SCAN+rVV10": -1.46, "rev-vdW-DF2": -1.28}}, "formation_energy_when_neutral_eV": {"from diamond-structure Ge, solid Ga (Cmce) and α-S": {"HSE06": 4.15, "r²SCAN+rVV10": 4.1, "rev-vdW-DF2": 3.54}, "on the two limits": "They are lower bounds, since a guest's own compounds with the host's elements may form first, which can raise them by several eV.", "Ga-rich, with Ge from diamond-structure Ge": {"HSE06": 2.6, "r²SCAN+rVV10": 2.63, "rev-vdW-DF2": 2.26}, "S-rich, with Ge from diamond-structure Ge": {"HSE06": 2.6, "r²SCAN+rVV10": 2.63, "rev-vdW-DF2": 2.26}}, "energy_to_part_it_into_its_two_neutral_defects_eV": {"HSE06": 1.13, "r²SCAN+rVV10": 1.13, "rev-vdW-DF2": 0.96}, "charge_with_the_Fermi_level_at_mid_gap": {"HSE06": "0", "screened hybrid": "0", "r²SCAN+rVV10": "0", "rev-vdW-DF2": "0"}, "charges_stable_within_the_gap": {"HSE06": [1, 0, -1], "screened hybrid": [1, 0, -1, -2]}, "charge_transition_levels": [{"transition": "(+2/+1)", "from_the_vacuum_eV": {"HSE06": -7.46, "screened hybrid": -7.5, "r²SCAN+rVV10": -7.51, "rev-vdW-DF2": -7.49, "r²SCAN+rVV10 with spin–orbit coupling": -7.51}, "above_the_valence_band_eV": {"HSE06": -0.68, "screened hybrid": -0.16, "r²SCAN+rVV10": -1.02, "rev-vdW-DF2": -1.04, "r²SCAN+rVV10 with spin–orbit coupling": -1.02}, "below_the_conduction_band_eV": {"HSE06": 3.92, "screened hybrid": 4.45, "r²SCAN+rVV10": 3.83, "rev-vdW-DF2": 3.47, "r²SCAN+rVV10 with spin–orbit coupling": 3.82}, "notes_on_the_results": {"caution": ["In HSE06 and the screened hybrid the perfect sheet's own level for trapped holes is deeper than this one or within 0.2 eV of it, so in this step the defect holds them little better, if at all."]}}, {"transition": "(+1/0)", "from_the_vacuum_eV": {"HSE06": -5.34, "screened hybrid": -5.44, "r²SCAN+rVV10": -5.43, "rev-vdW-DF2": -5.54, "r²SCAN+rVV10 with spin–orbit coupling": -5.43}, "above_the_valence_band_eV": {"HSE06": 1.44, "screened hybrid": 1.9, "r²SCAN+rVV10": 1.06, "rev-vdW-DF2": 0.9, "r²SCAN+rVV10 with spin–orbit coupling": 1.06}, "below_the_conduction_band_eV": {"HSE06": 1.8, "screened hybrid": 2.39, "r²SCAN+rVV10": 1.74, "rev-vdW-DF2": 1.53, "r²SCAN+rVV10 with spin–orbit coupling": 1.74}}, {"transition": "(0/-1)", "from_the_vacuum_eV": {"HSE06": -4.81, "screened hybrid": -4.88, "r²SCAN+rVV10": -4.8, "rev-vdW-DF2": -4.85, "r²SCAN+rVV10 with spin–orbit coupling": -4.81}, "above_the_valence_band_eV": {"HSE06": 1.96, "screened hybrid": 2.46, "r²SCAN+rVV10": 1.69, "rev-vdW-DF2": 1.6, "r²SCAN+rVV10 with spin–orbit coupling": 1.68}, "below_the_conduction_band_eV": {"HSE06": 1.28, "screened hybrid": 1.83, "r²SCAN+rVV10": 1.12, "rev-vdW-DF2": 0.83, "r²SCAN+rVV10 with spin–orbit coupling": 1.12}}, {"transition": "(-1/-2)", "from_the_vacuum_eV": {"HSE06": -3.32, "screened hybrid": -3.45, "r²SCAN+rVV10": -3.34, "rev-vdW-DF2": -3.53, "r²SCAN+rVV10 with spin–orbit coupling": -3.34}, "above_the_valence_band_eV": {"HSE06": 3.45, "screened hybrid": 3.89, "r²SCAN+rVV10": 3.15, "rev-vdW-DF2": 2.92, "r²SCAN+rVV10 with spin–orbit coupling": 3.15}, "below_the_conduction_band_eV": {"HSE06": -0.22, "screened hybrid": 0.4, "r²SCAN+rVV10": -0.34, "rev-vdW-DF2": -0.49, "r²SCAN+rVV10 with spin–orbit coupling": -0.34}}], "agreement_of_the_methods": "HSE06, r²SCAN+rVV10 and rev-vdW-DF2 agree on the sign of the formation energy from the elements, and span 0.61 eV, or 15% of the largest. HSE06, screened hybrid, r²SCAN+rVV10 and rev-vdW-DF2 agree on its charge at mid-gap. From the vacuum, the 4 functionals' (+2/+1) levels span 0.05 eV, or 2% of HSE06's gap. From the vacuum, the 4 functionals' (+1/0) levels span 0.20 eV, or 6% of HSE06's gap. From the vacuum, the 4 functionals' (0/-1) levels span 0.08 eV, or 2% of HSE06's gap. From the vacuum, the 4 functionals' (-1/-2) levels span 0.21 eV, or 6% of HSE06's gap.", "states": [{"charge": 2, "method": "HSE06", "net_spin_μB": 1, "structure": "One Ge lies 0.11 Å sideways from a site of Ga, with 2 S at 2.28 Å and 1 Ga at 2.56 Å. A site of S is empty, and around it Ga–Ga is 4.20 Å, against 3.60 Å in the perfect sheet. The two sites are 2.33 Å apart.", "largest_moments_μB": ["Ge 0.44", "Ga 0.11", "S 0.06", "S 0.06"], "Bader_charges_e": ["Ge +0.54"], "one_electron_levels_in_the_gap_eV": {"HSE06": ["2.10: up, empty, 64% on Ga, 29% on S, 7% on Ge", "2.50: up, empty, 62% on Ga, 29% on S, 9% on Ge", "3.08 (×2): up, empty, 58% on Ga, 38% on S", "3.13: up, empty, 56% on Ga, 42% on S", "0.93: down, empty, 36% on Ga, 33% on Ge, 31% on S", "2.30: down, empty, 58% on Ga, 31% on S, 11% on Ge", "2.59: down, empty, 64% on Ga, 29% on S, 7% on Ge"], "r²SCAN+rVV10 with spin–orbit coupling": ["0.29: empty", "1.64: empty", "1.76: empty", "1.96: empty", "2.02: empty", "2.64 (×3): empty"]}, "charge_correction_eV": 3.1, "nearest_atoms": ["Ge 0.00 -0.98 1.10", "S 1.72 -2.07 2.14", "S -1.72 -2.07 2.14", "Ga 0.00 -1.14 -1.45", "Ga -2.10 2.18 1.04", "Ga 2.10 2.18 1.04", "S -1.79 4.06 2.27", "S 1.79 4.06 2.27", "S 3.58 0.99 2.28", "S -3.58 0.99 2.28"]}, {"charge": 1, "method": "HSE06", "net_spin_μB": 0, "structure": "One Ge lies 0.42 Å sideways from a site of Ga, with 2 S at 2.36 Å and 1 Ga at 2.51 Å. A site of S is empty, and around it Ga–Ga is 3.82 Å, against 3.60 Å in the perfect sheet. The two sites are 2.34 Å apart.", "Bader_charges_e": ["Ge +0.38"], "one_electron_levels_in_the_gap_eV": {"HSE06": ["0.12: filled, 48% on S, 34% on Ga, 18% on Ge", "2.33: empty, 57% on Ga, 32% on S, 11% on Ge", "2.42: empty, 56% on Ga, 31% on S, 14% on Ge"], "r²SCAN+rVV10 with spin–orbit coupling": ["0.04 (×2): filled", "1.85 (×2): empty", "1.89 (×2): empty"]}, "charge_correction_eV": 0.78, "nearest_atoms": ["Ge 0.00 -0.83 1.15", "S 1.69 -2.15 2.14", "S -1.69 -2.15 2.14", "Ga -1.91 1.86 1.06", "Ga 1.91 1.87 1.06", "Ga 0.00 -1.29 -1.31", "S -1.76 3.84 2.24", "S 1.77 3.84 2.24", "Ga 1.76 -4.32 1.17", "Ga -1.76 -4.32 1.17", "S -3.56 0.83 2.26", "S 3.56 0.83 2.26", "Ga 3.61 -1.24 1.16", "Ga -3.61 -1.24 1.16"]}, {"charge": 0, "method": "HSE06", "net_spin_μB": 1, "structure": "One Ge lies 0.26 Å sideways from a site of Ga, with 2 S at 2.35 Å and 1 Ga at 2.53 Å. A site of S is empty, and around it Ga–Ga is 2.91 Å, against 3.60 Å in the perfect sheet. The two sites are 2.34 Å apart.", "largest_moments_μB": ["Ge 0.16", "Ga 0.16", "Ga 0.16", "Ga 0.06"], "Bader_charges_e": ["Ge +0.46"], "one_electron_levels_in_the_gap_eV": {"HSE06": ["0.01: up, filled, 65% on S, 35% on Ga", "0.15: up, filled, 51% on S, 36% on Ga, 13% on Ge", "1.22: up, filled, 51% on Ga, 33% on S, 16% on Ge", "2.83: up, empty, 53% on Ga, 33% on S, 13% on Ge", "0.02: down, filled, 65% on S, 35% on Ga", "0.35: down, filled, 43% on S, 39% on Ga, 18% on Ge", "2.04: down, empty, 53% on Ga, 32% on S, 15% on Ge", "2.95: down, empty, 52% on Ga, 34% on S, 14% on Ge"], "r²SCAN+rVV10 with spin–orbit coupling": ["0.02 (×2): filled", "0.12: filled", "0.24: filled", "1.07: filled", "1.63: empty", "2.35: empty", "2.46: empty"]}, "nearest_atoms": ["Ge 0.00 -0.91 1.18", "Ga -1.45 1.94 1.16", "Ga 1.46 1.95 1.16", "S 1.71 -2.18 2.16", "S -1.71 -2.19 2.16", "Ga 0.00 -1.24 -1.33", "S -3.38 0.93 2.21", "S 3.38 0.93 2.21", "Ga 3.55 -1.14 1.17", "Ga -3.55 -1.14 1.17", "S -1.75 4.01 2.27", "S 1.76 4.01 2.27", "Ga 1.77 -4.30 1.15", "Ga -1.77 -4.30 1.15"], "next_states_found": [{"higher_by_eV": {"HSE06": 0.04}, "net_spin_μB": 1, "structure": "One Ge lies 0.75 Å sideways from a site of Ga, with 3 Ga at 2.50 and 2.81 (×2) Å and 2 S at 2.52 Å. A site of S is empty, and around it Ga–Ga is 3.63 Å, against 3.60 Å in the perfect sheet. The two sites are 2.34 Å apart."}]}, {"charge": -1, "method": "HSE06", "net_spin_μB": 0, "structure": "One Ge lies 0.07 Å inwards and 1.12 Å sideways from a site of Ga, with 3 Ga at 2.48, 2.51 and 2.59 Å and 1 S at 2.50 Å. From it, that site's other neighbours are 1 S at 3.28 Å. A site of S is empty, and around it Ga–Ga is 3.69 Å, against 3.60 Å in the perfect sheet. The two sites are 2.34 Å apart. The sheet bends by 0.2 Å across the cell.", "Bader_charges_e": ["Ge +0.02"], "one_electron_levels_in_the_gap_eV": {"HSE06": ["0.08: filled, 64% on S, 35% on Ga", "0.12: filled, 60% on S, 36% on Ga", "0.26: filled, 62% on S, 33% on Ga, 6% on Ge", "1.05: filled, 44% on Ga, 35% on S, 21% on Ge", "2.88: empty, 44% on Ga, 34% on S, 22% on Ge"], "r²SCAN+rVV10 with spin–orbit coupling": ["0.07 (×2): filled", "0.11 (×2): filled", "0.25 (×2): filled", "1.01 (×2): filled", "2.38 (×2): empty"]}, "charge_correction_eV": 0.77, "nearest_atoms": ["Ge -0.16 0.04 1.12", "S -1.54 -1.75 2.19", "Ga 1.82 1.70 1.19", "Ga 0.02 -0.83 -1.20", "S 1.95 -2.11 2.43", "Ga -1.86 1.87 0.96", "Ga -1.60 -3.97 1.29", "S 1.80 3.92 2.19", "S -1.71 3.95 2.15", "Ga -3.51 -0.99 1.20", "Ga 1.94 -4.09 1.38", "Ga 3.67 -1.15 1.36"], "next_states_found": [{"higher_by_eV": {"HSE06": 0.06}, "net_spin_μB": 0, "structure": "One Ge lies 0.05 Å outwards and 0.22 Å sideways from a site of Ga, with 2 S at 2.37 Å and 1 Ga at 2.53 Å. A site of S is empty, and around it Ga–Ga is 2.58 Å, against 3.60 Å in the perfect sheet. The two sites are 2.34 Å apart. Of the host's atoms, these have drawn together: Ga–Ga from 3.60 to 2.58 Å."}]}, {"charge": -2, "method": "HSE06", "net_spin_μB": 1, "structure": "One Ge lies 0.92 Å inwards and 0.81 Å sideways from a site of S, with 3 Ga at 2.48 (×2) and 2.52 Å. A site of Ga is empty, and around it Ga–S is 4.10 Å, against 4.09 Å in the perfect sheet and S–S is 3.77 Å, against 3.60 Å in the perfect sheet. The two sites are 2.33 Å apart. The sheet bends by 0.2 Å across the cell.", "largest_moments_μB": ["Ge 0.42", "Ga 0.08", "Ga 0.08", "S 0.06", "S 0.06"], "Bader_charges_e": ["Ge -0.07"], "one_electron_levels_in_the_gap_eV": {"HSE06": ["0.05: up, filled, 62% on S, 37% on Ga", "0.10: up, filled, 59% on S, 34% on Ga, 7% on Ge", "0.31: up, filled, 65% on S, 35% on Ga", "0.41: up, filled, 60% on S, 32% on Ga, 8% on Ge", "1.09: up, filled, 45% on Ga, 35% on S, 20% on Ge", "1.83: up, filled, 35% on Ga, 34% on Ge, 31% on S", "0.05: down, filled, 63% on S, 37% on Ga", "0.18: down, filled, 57% on S, 36% on Ga, 6% on Ge", "0.33: down, filled, 65% on S, 34% on Ga", "0.48: down, filled, 57% on S, 31% on Ga, 11% on Ge", "1.26: down, filled, 45% on Ga, 34% on S, 20% on Ge", "2.93: down, empty, 41% on Ga, 30% on Ge, 29% on S"], "r²SCAN+rVV10 with spin–orbit coupling": ["0.11: filled", "0.17: filled", "0.32 (×2): filled", "0.41: filled", "0.47: filled", "1.09: filled", "1.21: filled", "1.76: filled", "2.51: empty"]}, "charge_correction_eV": 3.11, "nearest_atoms": ["Ge 0.00 0.15 1.42", "Ga 0.00 -0.80 -0.92", "Ga 1.82 1.81 1.12", "Ga -1.82 1.81 1.12", "S -1.88 -2.13 2.47", "S 1.89 -2.13 2.47", "S 1.77 3.96 2.20", "S -1.77 3.96 2.20", "Ga 1.81 -4.12 1.43", "Ga -1.81 -4.12 1.43", "Ga 3.58 -1.15 1.36", "Ga -3.58 -1.15 1.36"]}], "lowest_neutral_shapes_of_the_search": [{"method": "r²SCAN+rVV10, roughly, in the small cell", "above_the_lowest_eV": 0.0, "net_spin_μB": 1, "structure": "One Ge lies 0.29 Å sideways from a site of Ga, with 2 S at 2.35 Å and 1 Ga at 2.52 Å. A site of S is empty, and around it Ga–Ga is 2.91 Å, against 3.58 Å in the perfect sheet. The two sites are 2.33 Å apart."}, {"method": "r²SCAN+rVV10, roughly, in the small cell", "above_the_lowest_eV": 0.07, "net_spin_μB": 1, "structure": "One Ge lies 0.74 Å sideways from a site of Ga, with 3 Ga at 2.48, 2.78 and 2.80 Å and 2 S at 2.52 and 2.56 Å. A site of S is empty, and around it Ga–Ga is 3.59 Å, against 3.58 Å in the perfect sheet. The two sites are 2.32 Å apart."}], "run_times": ["r²SCAN+rVV10 single point in our DFT code (48 atoms): 14 s on 4 vCPUs (AMD EPYC).", "r²SCAN+rVV10 rough relaxations of the search, up to eight in turn, in our DFT code, 16 runs (47 atoms): 65 to 1,143 s each on 4 vCPUs (AMD EPYC 9755).", "relaxations with a learned potential, and not DFT (47 atoms): 2 s on one shared H100.", "r²SCAN+rVV10 single point in our DFT code, 7 runs (143 to 144 atoms): 38 to 248 s each on 16 vCPUs (AMD EPYC, AMD EPYC 9755, Intel Xeon 6975P-C).", "r²SCAN+rVV10 relaxation in our DFT code, 8 runs (143 atoms): 128 to 335 s each on 16 vCPUs (AMD EPYC 9755).", "HSE06 single point in our DFT code (144 atoms): 14 s on one H200.", "HSE06 relaxation in our DFT code, 16 runs (143 atoms): 13 to 31 s each on one H100.", "HSE06 search for a lower electronic state in our DFT code, 7 runs (143 atoms): 30 to 40 s each on one H100.", "r²SCAN+rVV10 search for a lower electronic state in our DFT code, 7 runs (143 atoms): 207 to 455 s each on 16 vCPUs (AMD EPYC 9755, Intel Xeon 6975P-C, Intel Xeon Platinum 8488C).", "screened hybrid single point in our DFT code (144 atoms): 35 s on one H200.", "screened hybrid single point with a search for a lower electronic state in our DFT code, 5 runs (143 atoms): 48 to 105 s each on one H100.", "rev-vdW-DF2 single point in our DFT code (144 atoms): 43 s on 16 vCPUs (AMD EPYC).", "rev-vdW-DF2 relaxation with a search for a lower electronic state in our DFT code, 5 runs (143 atoms): 109 to 425 s each on 16 vCPUs (AMD EPYC 9755, Intel Xeon 6975P-C).", "r²SCAN+rVV10 spin–orbit single point in our DFT code (144 atoms): 12 s on one H200.", "r²SCAN+rVV10 spin–orbit single point with a search for a lower electronic state in our DFT code, 5 runs (143 atoms): 14 to 35 s each on one H100."]}